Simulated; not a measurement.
{"formula": "NiAlSi", "space_group": "F-43m", "property": "relaxed structure and formation energy", "method": {"name": "r²SCAN", "program": "dft", "known_error": "On alloys and other crystals with few anions or none in our tests, it missed measured formation enthalpies by 0.05 eV per atom and volumes by 1.5% on average."}, "notes": ["A learned potential took the relaxation's first steps, and DFT finished it. No distortion of lower symmetry was looked for, except any that an order of spins or orbitals brings, so the crystal may be unstable against one.", "The hull is built from a list of measured and predicted phases of these elements, in the same method. Most of those were relaxed by a learned potential and then loosely by DFT, which in a few left the potential's cell as it was.", "In our tests the cohesive energies of 22 transition metals missed by 0.4 eV per atom on average, and a compound carries its elements' errors in proportion.", "The states at the Fermi level are averaged over about 0.1 eV.", "The formation energy is relative to ferromagnetic fcc Ni, fcc Al and diamond Si.", "Our list of phases has no other structure of this formula, so none was compared."], "values": {"formation_energy_eV_per_atom": -0.528, "energy_above_hull_meV_per_atom": 0, "cohesive_energy_eV_per_atom": 4.83, "band_gap_eV": 0.0, "states_at_fermi_level_per_eV_per_atom": 0.33, "unenhanced_sommerfeld_coefficient_mJ_per_K2_per_mol_of_atoms": 0.78, "density_g_per_cm3": 4.59, "volume_Å3_per_atom": 13.71, "magnetic_order": "none", "dimensions_of_bonding": 3, "is_polar": false, "nearest_neighbours_Å": {"Ni–Al": 2.37, "Ni–Si": 2.37}, "neighbours": {"Ni": "4 Al at 2.37 Å and 4 Si at 2.37 Å", "Al": "4 Ni at 2.37 Å and 6 Si at 2.74 Å", "Si": "4 Ni at 2.37 Å and 6 Al at 2.74 Å"}, "shortest_distances_of_other_pairs_Å": {"Ni–Ni": 3.87, "Al–Al": 3.87, "Si–Si": 3.87}, "lowest_mixture_of_other_formulas": [{"formula": "Ni5Al4Si6", "space_group": "R-3m", "share_of_atoms": 0.714, "formation_energy_eV_per_atom": -0.511, "structure_is_from": "our own calculations"}, {"formula": "Ni2Al3", "space_group": "P-3m1", "share_of_atoms": 0.238, "formation_energy_eV_per_atom": -0.64, "structure_is_from": "the Materials Project"}, {"formula": "Si", "share_of_atoms": 0.048}], "energy_above_that_mixture_meV_per_atom": -10}, "structure": {"cell": {"a": 5.479}, "sites": [["Ni", "4a", 0, 0, 0], ["Al", "4c", 0.25, 0.25, 0.25], ["Si", "4d", 0.75, 0.75, 0.75]], "relaxed_in": "r²SCAN", "before_relaxation": {"source": "a calculated one from the Alexandria database", "space_group": "F-43m", "cell": {"a": 5.525}, "sites": [["Ni", "4a", 0, 0, 0], ["Al", "4c", 0.25, 0.25, 0.25], ["Si", "4d", 0.75, 0.75, 0.75]]}}, "notes_on_the_results": {"notes": ["The relaxed crystal is itself among the listed phases, one from Alexandria.", "No lower state came from starting with parallel spins."]}, "run_times": {"relaxation_and_ground_state": ["The learned potential PET-OMat, first guess at the structure, which DFT may not use (3 atoms): 8 s on 4 vCPUs (AMD EPYC).", "r²SCAN single point, 4 runs (3 atoms): from 1 s (9×9×9 k-mesh, light settings) to 11 s (9×9×9 k-mesh, spin-polarised, light settings) on 4 vCPUs, summing to 18 s.", "r²SCAN relaxation, 2 runs (3 atoms, 4 steps): 4 s (1,024 k-points) and 14 s (17×17×17 k-mesh) on 4 vCPUs (AMD EPYC).", "r²SCAN single point with band energies (3 atoms, 10×10×10 k-mesh, bands at 177 k-points): 4 s on 4 vCPUs (AMD EPYC).", "Together these used 3.2 vCPU-minutes."]}}